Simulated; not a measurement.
{"property": "binding energies and charge levels of a defect pair", "host": "hafnon, HfSiO₄", "formula": "HfSiO4", "space_group": "I4_1/amd", "defect": "Si on a site of Hf next to Ti on a site of Hf", "symbol": "Si_Hf–Ti_Hf", "method": "The defects' values and the gaps are calculated by DFT, and not measured. The main ones are the hybrid HSE06's, with PBE0's and r²SCAN's beside them where those were obtained. The program is the DFT code, a plane-wave PAW code, at 420 eV, with one mean-value k-point in each supercell. In every functional the cell is held at r²SCAN's lattice, and the host's sites and the distances between them are r²SCAN's. At each charge r²SCAN relaxed many starts in the small cell (sites, bonds made or broken, spins and random moves), and the best of those in the main cell. HSE06 then relaxed the best few at the charges that might be stable, with further starts where a carrier might settle on one atom. PBE0, whose gap is wider, relaxed HSE06's lowest states again. Charged cells have Kumagai and Oba's correction (Phys. Rev. B 89, 195205), by our own code, with the static permittivity. Band edges are the perfect crystal's in the same functional, a hybrid's from a coarse mesh plus r²SCAN's change to a fine one, and they aren't shifted to the measured gap. As a check of the size, r²SCAN's lowest structures were relaxed again in the large cell. There is no spin–orbit coupling, dispersion term or vibrational energy. Each run's spin is collinear and fixed. Open shells with no net spin were tried only on dangling bonds in a covalent crystal, or where some moments had turned over by themselves. Holes on separate anions were mostly tried only with parallel spins, so their net spin is undecided.", "known_error": "Against 60 measured levels of pairs, most of them in Si and none a deep one in an oxide, this method's HSE06 missed by 0.09 eV on average and by at most 0.42, so close levels or spins may be in the wrong order, and 14 of the 60 came out metastable or at or beyond a band's edge. Against 18 measured binding energies HSE06 missed by 0.21 eV on average and by at most 0.74, nearly always binding too strongly. Other functionals' values weren't checked against measurements. Levels in wide-gap oxides and nitrides are probably less sure, since they move with the share of exact exchange. The large cell moved about 95% of r²SCAN's levels and bindings by 0.09 eV or less, though it tends to move a layered host's further. Searching 61 defects again, with three times the random moves, found a lower state in HSE06 for 5 of them, by 0.2 to 0.5 eV, and at 7 of 183 stable charges.", "definitions": "The two parts are nearest neighbours of their kinds of site, and an interstitial lies beside its partner or on an atom beside it. A binding energy is the separate parts' energy less the pair's, so it's positive where they attract. At a fixed charge the parts share it in the cheapest way that their counted states allow, which may leave a hole (h⁺) or an electron (e⁻) to the crystal. At a given Fermi level each has its own stable charge, and electrons come and go at that level. A neutral defect is the lowest of its neutral state and its charged ones with their carriers given to the crystal, at the band's edge or self-trapped. Each charge has the lowest sites, shape and spin that were found for it, so a level may join states on unlike sites. Levels are thermodynamic. Stable charges, structures and unlabelled values are HSE06's. A level at or just beyond an edge is of a localised state, and may lie inside the real gap, above all where HSE06's is too narrow. Another functional's values are for the same charges, from its own valence band, and may lie outside its own gap. They're left out where no such state was obtained in it, or its lowest isn't counted. A state isn't counted if a carrier has over 30% of its weight spread on the far half of the atoms, so shallow, hydrogen-like levels are missing, and such a donor or acceptor shows as charged across the gap. Nor is one in which the host breaks down at an extreme charge, by joining its anions with more holes than the parts bring or by further atoms leaving their sites, though most that have a milder charge's shape do count, as do most pairs with v_O at +2. Such states weren't searched in full. A state's energy is its cell's less the perfect cell's, with its electrons exchanged at the valence band's top and no reservoir for its atoms. Its nearest atoms are in Å from its middle. An atom's moment is the spin in its share of the cell, which can be a neighbour's dangling bond's. A small v is a vacancy.", "notes_with_values_in_HSE06_unless_they_name_another_method": ["Some of these results are doubtful; see the notes after them."], "band_gap_eV": {"HSE06": 7.24, "PBE0": 8.02, "r2SCAN": 6.0}, "binding_energies": {"at_fixed_charge": [{"reaction": "Si_Hf(+2) + Ti_Hf(0) → Si_Hf–Ti_Hf(+2)", "doubt": "Undecided, since in HSE06 it would move by -0.5 eV with the rearranged states that aren't counted.", "binding_eV": {"HSE06": 0.43, "PBE0": 0.43, "r2SCAN": 0.36, "r2SCAN_in_the_large_cell": 0.42}}, {"reaction": "Si_Hf(+1) + Ti_Hf(0) → Si_Hf–Ti_Hf(+1)", "binding_eV": {"HSE06": 0.37, "PBE0": 0.37, "r2SCAN": 0.27, "r2SCAN_in_the_large_cell": 0.27}}, {"reaction": "Si_Hf(0) + Ti_Hf(0) → Si_Hf–Ti_Hf(0)", "binding_eV": {"HSE06": 0.29, "PBE0": 0.29, "r2SCAN": 0.23, "r2SCAN_in_the_large_cell": 0.23}}, {"reaction": "Si_Hf(0) + Ti_Hf(-1) → Si_Hf–Ti_Hf(-1)", "binding_eV": {"HSE06": 0.44, "PBE0": 0.44, "r2SCAN": 0.42, "r2SCAN_in_the_large_cell": 0.43}}, {"reaction": "Si_Hf(-1) + Ti_Hf(-1) → Si_Hf–Ti_Hf(-2)", "binding_eV": {"HSE06": 0.16, "PBE0": 0.16, "r2SCAN": 0.15, "r2SCAN_in_the_large_cell": 0.18}}, {"reaction": "Si_Hf(-2) + Ti_Hf(-1) → Si_Hf–Ti_Hf(-3)", "binding_eV": {"HSE06": -0.3, "PBE0": -0.3, "r2SCAN": -0.24, "r2SCAN_in_the_large_cell": -0.25}}, {"reaction": "Si_Hf(-2) + Ti_Hf(-2) → Si_Hf–Ti_Hf(-4)", "binding_eV": {"HSE06": -0.54, "PBE0": -0.54, "r2SCAN": -0.49, "r2SCAN_in_the_large_cell": -0.54}}], "by_fermi_level_in_HSE06": [{"fermi_level": "the valence band's top", "reaction": "Si_Hf(+2) + Ti_Hf(+1) + e⁻ → Si_Hf–Ti_Hf(+2)", "binding_eV": {"HSE06": 0.33}}, {"fermi_level": "mid-gap", "reaction": "Si_Hf(0) + Ti_Hf(0) → Si_Hf–Ti_Hf(0)", "binding_eV": {"HSE06": 0.29}}, {"fermi_level": "the conduction band's bottom", "reaction": "Si_Hf(-2) + Ti_Hf(-2) → Si_Hf–Ti_Hf(-4)", "binding_eV": {"HSE06": -0.54}}], "between_neutral_defects_in_HSE06": {"binding_eV": {"HSE06": 0.29}, "with_their_carriers_in_the_crystal": []}}, "stable_charges_in_HSE06": [2, 1, 0, -1, -2, -3, -4], "charge_transition_levels": [{"transition": "(+2/+1)", "above_valence_band_eV": {"HSE06": 0.45, "PBE0": 0.83, "r2SCAN": -0.23, "r2SCAN_in_the_large_cell": -0.19}, "below_conduction_band_in_HSE06_eV": 6.79}, {"transition": "(+1/0)", "above_valence_band_eV": {"HSE06": 0.69, "PBE0": 1.07, "r2SCAN": 0.12, "r2SCAN_in_the_large_cell": 0.14}, "below_conduction_band_in_HSE06_eV": 6.55}, {"transition": "(0/-1)", "above_valence_band_eV": {"HSE06": 3.64, "PBE0": 4.02, "r2SCAN": 3.22, "r2SCAN_in_the_large_cell": 3.22}, "below_conduction_band_in_HSE06_eV": 3.6}, {"transition": "(-1/-2)", "above_valence_band_eV": {"HSE06": 5.48, "PBE0": 5.87, "r2SCAN": 4.6, "r2SCAN_in_the_large_cell": 4.59}, "below_conduction_band_in_HSE06_eV": 1.76}, {"transition": "(-2/-3)", "above_valence_band_eV": {"HSE06": 5.85, "PBE0": 6.25, "r2SCAN": 5.18, "r2SCAN_in_the_large_cell": 5.19}, "below_conduction_band_in_HSE06_eV": 1.39}, {"transition": "(-3/-4)", "above_valence_band_eV": {"HSE06": 6.61, "PBE0": 7.01, "r2SCAN": 5.84, "r2SCAN_in_the_large_cell": 5.87}, "below_conduction_band_in_HSE06_eV": 0.63}], "parts_alone": {"Si_Hf": {"stable_charges_in_HSE06": [2, 1, 0, -1, -2], "charge_transition_levels": [{"transition": "(+2/+1)", "above_valence_band_eV": {"HSE06": 0.39, "PBE0": 0.78, "r2SCAN": -0.32, "r2SCAN_in_the_large_cell": -0.33}, "below_conduction_band_in_HSE06_eV": 6.85}, {"transition": "(+1/0)", "above_valence_band_eV": {"HSE06": 0.61, "PBE0": 0.99, "r2SCAN": 0.08, "r2SCAN_in_the_large_cell": 0.09}, "below_conduction_band_in_HSE06_eV": 6.63}, {"transition": "(0/-1)", "above_valence_band_eV": {"HSE06": 5.2, "PBE0": 5.59, "r2SCAN": 4.33, "r2SCAN_in_the_large_cell": 4.34}, "below_conduction_band_in_HSE06_eV": 2.04}, {"transition": "(-1/-2)", "above_valence_band_eV": {"HSE06": 5.39, "PBE0": 5.79, "r2SCAN": 4.79, "r2SCAN_in_the_large_cell": 4.76}, "below_conduction_band_in_HSE06_eV": 1.85}]}, "Ti_Hf": {"stable_charges_in_HSE06": [1, 0, -1, -2], "charge_transition_levels": [{"transition": "(+1/0)", "above_valence_band_eV": {"HSE06": 0.1, "PBE0": 0.48}, "below_conduction_band_in_HSE06_eV": 7.14}, {"transition": "(0/-1)", "above_valence_band_eV": {"HSE06": 3.79, "PBE0": 4.17, "r2SCAN": 3.42, "r2SCAN_in_the_large_cell": 3.42}, "below_conduction_band_in_HSE06_eV": 3.45}, {"transition": "(-1/-2)", "above_valence_band_eV": {"HSE06": 6.37, "PBE0": 6.77, "r2SCAN": 5.59, "r2SCAN_in_the_large_cell": 5.59}, "below_conduction_band_in_HSE06_eV": 0.87}]}}, "states": [{"method": "HSE06", "charge": 3, "stable_for_fermi_levels_eV": null, "net_spin_μB": 3, "structure": "One Si lies 0.66 Å from an 8-fold site of Hf, with 5 O at 1.66 to 1.88 Å. One Ti lies on an 8-fold site of Hf, with 7 O at 1.81 to 2.12 Å. Those two atoms are 4.21 Å apart. Its largest moments, in μB, are 0.85 on O, 0.71 on O, 0.50 on O, 0.44 on O and 0.21 on O.", "energy_eV": {"HSE06": 28316.065}, "of_which_Kumagai_Oba_correction_eV": 0.218}, {"method": "HSE06", "charge": 2, "stable_for_fermi_levels_eV": [0.0, 0.45], "net_spin_μB": 2, "structure": "One Ti lies on an 8-fold site of Hf, with 7 O at 1.87 to 2.18 Å. One Si lies 0.75 Å from an 8-fold site of Hf, with 5 O at 1.69 to 1.90 Å and 1 Si at 2.50 Å. Those two atoms are 3.24 Å apart. Its largest moments, in μB, are 0.87 on O and 0.76 on O.", "energy_eV": {"HSE06": 28316.052}, "of_which_Kumagai_Oba_correction_eV": -0.119, "nearest_atoms": ["Ti 1.54 0.01 -0.51", "Si -1.54 -0.01 0.51", "O -0.25 0.03 1.60", "O -0.61 0.02 -0.91", "O -1.86 -1.74 0.63", "O -1.88 1.75 0.69", "O 3.38 0.01 -0.80", "O -2.97 0.01 -0.73", "O 1.32 -1.95 0.02", "O 1.32 1.97 0.02", "O 2.32 0.00 1.43", "O 1.41 1.19 -2.26", "O 1.41 -1.18 -2.26", "Si -1.90 0.01 -1.97", "O -4.02 0.02 1.60", "Si 1.36 0.01 -3.38", "O -2.15 1.30 3.29"], "next_state_found": {"method": "HSE06", "higher_by_eV": {"HSE06": 0.1}, "net_spin_μB": 2, "structure": "One Si lies 0.56 Å from an 8-fold site of Hf, with 5 O at 1.69 to 1.83 Å. One Ti lies on an 8-fold site of Hf, with 7 O at 1.88 to 2.25 Å. Those two atoms are 4.07 Å apart. Its largest moments, in μB, are 0.80 on O, 0.55 on O, 0.39 on O and 0.11 on O."}}, {"method": "HSE06", "charge": 1, "stable_for_fermi_levels_eV": [0.45, 0.69], "net_spin_μB": 1, "structure": "One Ti lies on an 8-fold site of Hf, with 7 O at 1.88 to 2.17 Å. One Si lies 0.63 Å from an 8-fold site of Hf, with 5 O at 1.72 to 1.85 Å and 1 Si at 2.52 Å. Those two atoms are 3.36 Å apart. Its largest moments, in μB, are 0.77 on O.", "energy_eV": {"HSE06": 28316.498}, "of_which_Kumagai_Oba_correction_eV": -0.171, "nearest_atoms": ["Ti 1.59 0.00 -0.54", "Si -1.59 0.00 0.54", "O -0.29 -0.06 1.66", "O -0.55 -0.02 -0.86", "O -1.80 1.77 0.62", "O -1.83 -1.80 0.66", "O -2.89 -0.02 -0.78", "O 3.45 0.00 -0.83", "O 1.39 -1.96 -0.01", "O 1.38 1.96 0.00", "O 2.31 0.00 1.39", "O 1.46 1.18 -2.29", "O 1.47 -1.18 -2.29", "O -3.91 -0.01 1.46", "Si -1.79 -0.01 -1.98", "Si 1.43 0.00 -3.40", "O -2.04 -1.29 3.27"], "next_state_found": {"method": "HSE06", "higher_by_eV": {"HSE06": 0.02}, "net_spin_μB": 1, "structure": "One Si lies 0.76 Å from an 8-fold site of Hf, with 5 O at 1.69 to 1.99 Å and 1 Si at 2.53 Å. One Ti lies on an 8-fold site of Hf, with 7 O at 1.85 to 2.17 Å. Those two atoms are 4.05 Å apart. Its largest moments, in μB, are 0.86 on O."}}, {"method": "HSE06", "charge": 0, "stable_for_fermi_levels_eV": [0.69, 3.64], "net_spin_μB": 0, "structure": "One Si lies 0.67 Å from an 8-fold site of Hf, with 5 O at 1.71 to 1.90 Å and 1 Si at 2.53 Å. One Ti lies on an 8-fold site of Hf, with 7 O at 1.84 to 2.19 Å. Those two atoms are 4.00 Å apart.", "energy_eV": {"HSE06": 28317.187}, "of_which_Kumagai_Oba_correction_eV": 0, "nearest_atoms": ["Si -1.65 0.14 1.13", "Ti 1.65 -0.14 -1.13", "O 0.05 -0.06 1.07", "O -1.68 1.10 2.57", "O -3.39 -0.06 0.99", "O -1.63 1.70 0.22", "O -0.14 -0.15 -1.58", "O -1.68 -1.23 2.43", "O 3.68 -0.15 -1.38", "O 1.64 -2.13 -0.59", "O 1.65 1.85 -0.58", "O 1.78 1.06 -2.90", "O 1.78 -1.35 -2.90", "O 2.60 -0.15 0.84", "O -1.62 -2.20 0.16", "Si -1.64 -0.15 3.64", "Si 1.73 -0.14 -3.98", "O -2.80 -0.15 -1.53"]}, {"method": "HSE06", "charge": -1, "stable_for_fermi_levels_eV": [3.64, 5.48], "net_spin_μB": 1, "structure": "One Si lies 0.66 Å from an 8-fold site of Hf, with 5 O at 1.69 to 1.94 Å and 1 Si at 2.54 Å. One Ti lies on an 8-fold site of Hf, with 7 O at 1.97 to 2.21 Å. Those two atoms are 3.30 Å apart. Its largest moments, in μB, are 0.91 on Ti.", "energy_eV": {"HSE06": 28320.824}, "of_which_Kumagai_Oba_correction_eV": 0.413, "nearest_atoms": ["Si 0.00 -1.55 -0.56", "Ti 0.00 1.55 0.56", "O 0.00 -0.24 -1.63", "O 0.00 -0.62 0.87", "O -1.77 -1.83 -0.64", "O 1.77 -1.84 -0.64", "O 0.00 -2.97 0.76", "O -0.01 3.51 0.77", "O 2.02 1.37 0.01", "O -2.03 1.37 0.01", "O -1.22 1.41 2.35", "O 1.22 1.41 2.35", "O 0.00 2.38 -1.48", "Si 0.00 -1.86 1.96", "O 0.00 -3.98 -1.48", "Si 0.00 1.39 3.41"]}, {"method": "HSE06", "charge": -2, "stable_for_fermi_levels_eV": [5.48, 5.85], "net_spin_μB": 0, "structure": "One Si lies 0.65 Å from an 8-fold site of Hf, with 3 O at 1.69 to 1.75 Å. One Ti lies on an 8-fold site of Hf, with 8 O at 2.05 to 2.31 Å. Those two atoms are 3.14 Å apart. Its largest moments, in μB, are 0.91 on Ti and -0.62 on Si. With opposed moments it may be a broken-symmetry stand-in, in which case the true spin state and the gaps to other spins may differ.", "energy_eV": {"HSE06": 28326.307}, "of_which_Kumagai_Oba_correction_eV": 1.078, "nearest_atoms": ["Si -0.14 1.44 -0.63", "Ti 0.14 -1.44 0.63", "O 0.03 -0.12 -1.27", "O 0.08 0.78 0.96", "O -1.85 1.76 -0.49", "O 0.15 -3.46 0.98", "O 2.22 -1.35 0.16", "O -1.94 -1.38 0.17", "O 1.35 -1.35 2.48", "O -1.07 -1.37 2.48", "O 0.15 -2.54 -1.33", "O 2.27 1.85 -0.54", "O -1.14 1.88 -2.96", "O 0.10 3.27 1.17", "O 0.12 4.13 -1.29", "Si 0.14 1.99 2.09", "Si 0.14 -1.36 3.55", "O 1.47 1.91 -3.05"], "next_state_found": {"method": "HSE06", "higher_by_eV": {"HSE06": 0.0}, "net_spin_μB": 2, "structure": "One Si lies 0.65 Å from an 8-fold site of Hf, with 3 O at 1.69 to 1.75 Å. One Ti lies on an 8-fold site of Hf, with 8 O at 2.05 to 2.31 Å. Those two atoms are 3.14 Å apart. Its largest moments, in μB, are 0.91 on Ti and 0.62 on Si."}}, {"method": "HSE06", "charge": -3, "stable_for_fermi_levels_eV": [5.85, 6.61], "net_spin_μB": 1, "structure": "One Si lies 0.50 Å from an 8-fold site of Hf, with 3 O at 1.83 to 2.01 Å. One Ti lies on an 8-fold site of Hf, with 8 O at 2.10 to 2.37 Å. Those two atoms are 3.17 Å apart. Its largest moments, in μB, are 0.92 on Ti.", "energy_eV": {"HSE06": 28332.155}, "of_which_Kumagai_Oba_correction_eV": 2.018, "nearest_atoms": ["Si -0.07 1.44 -0.66", "Ti 0.07 -1.44 0.66", "O -0.01 -0.32 -1.16", "O 0.02 0.68 1.06", "O -2.06 1.69 -0.47", "O 0.09 -3.51 1.03", "O -2.02 -1.45 0.24", "O 2.17 -1.41 0.23", "O -1.14 -1.44 2.56", "O 1.30 -1.42 2.55", "O 0.10 -2.71 -1.34", "O 2.33 1.81 -0.50", "O -1.25 1.83 -3.00", "O 0.07 3.24 1.30", "O 0.08 4.13 -1.22", "O 1.44 1.84 -3.03", "Si 0.08 1.89 2.14", "Si 0.09 -1.42 3.61"], "next_state_found": {"method": "HSE06", "higher_by_eV": {"HSE06": 0.35}, "net_spin_μB": 3, "structure": "One Si lies 0.66 Å from an 8-fold site of Hf, with 3 O at 1.65 to 1.76 Å. One Ti lies on an 8-fold site of Hf, with 8 O at 2.08 to 2.68 Å. Those two atoms are 3.24 Å apart. Its largest moments, in μB, are 1.73 on Ti and 0.63 on Si."}}, {"method": "HSE06", "charge": -4, "stable_for_fermi_levels_eV": [6.61, 7.24], "net_spin_μB": 2, "structure": "One Si lies 0.53 Å from an 8-fold site of Hf, with 3 O at 1.80 to 2.07 Å. One Ti lies on an 8-fold site of Hf, with 7 O at 2.16 to 2.27 Å. Those two atoms are 3.12 Å apart. Its largest moments, in μB, are 1.73 on Ti.", "energy_eV": {"HSE06": 28338.767}, "of_which_Kumagai_Oba_correction_eV": 3.184, "nearest_atoms": ["Si -1.38 -0.06 -0.74", "Ti 1.38 0.06 0.74", "O 0.35 -0.03 -1.26", "O -0.77 0.00 0.98", "O -1.68 -2.10 -0.54", "O 1.47 -2.08 0.21", "O 1.44 2.20 0.20", "O 3.58 0.07 0.92", "O 1.44 1.33 2.61", "O 1.45 -1.20 2.62", "O -1.79 2.31 -0.55", "O -1.83 -1.28 -3.08", "O -3.29 0.07 1.29", "O 2.86 0.08 -1.63", "O -4.12 0.06 -1.27", "O -1.84 1.43 -3.10", "Si 1.43 0.07 3.60", "Si -1.93 0.06 2.09"], "next_state_found": {"method": "HSE06", "higher_by_eV": {"HSE06": 0.11}, "net_spin_μB": 2, "structure": "One Si lies 0.51 Å from an 8-fold site of Hf, with 3 O at 1.79 to 2.01 Å. One Ti lies on an 8-fold site of Hf, with 8 O at 2.12 to 2.68 Å. Those two atoms are 3.15 Å apart. Its largest moments, in μB, are 1.73 on Ti."}}], "search": {"charges_tried": [-6, -5, -4, -3, -2, -1, 0, 1, 2, 3], "r2SCAN_relaxations_in_the_small_cell": 638, "r2SCAN_relaxations_in_the_main_cell": 65, "HSE06_relaxations": 37}, "host_crystal": {"lattice": "relaxed in r²SCAN", "primitive_cell_Å": ["3.2908 3.2908 2.9857", "-3.2908 -3.2908 2.9857", "3.2908 -3.2908 -2.9857"], "atoms_Å": ["Hf 0.0000 -1.6454 0.7464", "Hf 3.2908 -1.6454 2.2393", "Si 3.2908 -1.6454 -0.7464", "Si 0.0000 -1.6454 3.7321", "O 3.2908 -2.8605 -1.8219", "O 0.0000 -0.4302 4.8076", "O 1.2151 -1.6454 2.6566", "O 2.0756 -1.6454 0.3291", "O 0.0000 -3.7210 1.1637", "O 3.2908 0.4302 1.8219", "O -1.2151 -1.6454 2.6566", "O 4.5059 -1.6454 0.3291"], "static_permittivity_in_r2SCAN_xx_yy_zz": [11.6, 11.6, 11.6], "supercells": {"small": {"atoms": 96, "nearest_image_Å": 11.1}, "main": {"atoms": 180, "nearest_image_Å": 13.7, "matrix": [[3, 1, 1], [-1, 0, 2], [-2, -3, -2]], "k_point": [0.23, -0.23, 0.25]}, "large": {"atoms": 360, "nearest_image_Å": 15.9}}}, "notes_on_the_results": {"notes_with_values_in_HSE06_unless_they_name_another_method": ["Si_Hf–Ti_Hf(-2) has another spin within 0.1 eV, so its spin is undecided.", "Si_Hf–Ti_Hf(-4) has a charge correction of 3.2 eV, so its energy is less sure.", "Si_Hf–Ti_Hf(+2) has a state in which atoms of the host have joined or left their sites to take the further holes, which isn't counted. It would lie under the less positive charges for a Fermi level below 0.70 eV. The state that is given lies 0.26 eV above it.", "Si_Hf–Ti_Hf(+3) has a state in which atoms of the host have joined or left their sites to take the further holes, which isn't counted. It would lie under the less positive charges for a Fermi level below 0.68 eV.", "As the cell gives it, Si_Hf would also take the charge -4 within 0.3 eV of the conduction band. That isn't counted, as those electrons may be the host's own, and so may those of any level as near to that band.", "Si_Hf(-6) has a state in which atoms of the host have left their sites to take the further electrons, which isn't counted. It would lie under the more positive charges for a Fermi level above 7.22 eV.", "Si_Hf(+2) has a state in which atoms of the host have joined or left their sites to take the further holes, which isn't counted. It would lie under the less positive charges for a Fermi level below 0.88 eV. The state that is given lies 0.77 eV above it."]}, "run_times": ["search of many r²SCAN relaxations, four at a time, in the small cell, 12 runs (96 atoms): 1,472 to 3,818 s each on 16 vCPUs (AMD EPYC, Intel Xeon).", "r²SCAN relaxation, in the main cell, 66 runs: 76 to 841 s each on 8 vCPUs (AMD EPYC, Intel Xeon).", "HSE06 band edges, in the primitive cell (12 atoms): 20 s on 32 vCPUs (AMD EPYC).", "r²SCAN band edges, in the primitive cell, 2 runs (12 atoms): 6 to 15 s each on 32 vCPUs (AMD EPYC).", "HSE06 relaxation, in the main cell, 38 runs: 7 to 46 s each on one H100.", "r²SCAN relaxation, in the large cell, 9 runs: 5 to 29 s each on one H100.", "PBE0 relaxation, in the main cell, 9 runs: 7 to 17 s each on one H100.", "PBE0 band edges, in the primitive cell (12 atoms): 15 s on 32 vCPUs (AMD EPYC)."]}